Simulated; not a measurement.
{"what": "The passage of one V atom through monolayer 1H-TaS₂ with two S vacancies, one in each face and as close as they can be.", "series": ["Metals through monolayer 1H-TaS₂ with two S vacancies, one in each face and as close as they can be (the metal changes)", "V through openings in monolayer 1H-TaS₂ (the opening changes)", "V through sheets with two chalcogen vacancies, one in each face and as close as they can be (the sheet changes)"], "method": "Plane-wave PAW DFT in our DFT code, with a smooth cutoff about 390 eV, Gaussian smearing of 0.1 eV, a dipole correction and a search for lower electronic states at each minimum and top. Structures, and every value that names no other method, are from rev-vdW-DF2 on a shifted 2×2 k-mesh, at its own lattice constant. The values of r²SCAN+rVV10, RPBE are single points at those structures, and not their own minima or saddles. RPBE has no dispersion. In our tests r²SCAN+rVV10 made cells of this sheet magnetic with no guest, which is probably false and makes that method's values noisy. Each value under energies includes the change that rev-vdW-DF2 gave on a shifted 4×4 k-mesh. The periodic cell is neutral, with one guest, and the sheet free-standing, with no substrate, metal film or field. Energies are static, with no zero-point or thermal terms, and with collinear spin and no spin–orbit coupling.", "search": "The learned potential PET-MAD-S 1.6 proposed the structures: it dropped the atom on up to ten spots of each face (or of one, where they're alike) and put it at 16 random places in the sheet, all within 2.5 Å of the defect's middle, and relaxed 14 ways through, of which 3 had their minima relaxed in DFT. The minima and tops given here were then relaxed in rev-vdW-DF2, with every atom free and the cell fixed, the tops by a climbing elastic band. The atom was also dropped into the widest channel in rev-vdW-DF2 itself. The path is the lowest over all those hops, which may be joined through copies by symmetry. Hops that looked far lower than the highest weren't climbed. No path was tried on which the atom stays behind in place of one of the sheet's, so a lower route may exist. The landings and the path were chosen on the coarser k-mesh. In choosing the deepest minimum, one more within 0.15 eV of the lowest was also compared on the finer one.", "lab_check": "The barriers are unchecked, as we found no measured one for a metal's passage through a known opening. Against related measurements, mostly on supported sheets or bulk crystals, r²SCAN+rVV10 missed two of our marks. Taking a top under the free atom's energy plus 0.3 eV as passable, it gave 4 of 5 reported outcomes (3 of them inferred with DFT's help), but not the only one that was blocked, Au at bilayer silica. For K on graphene it gave a binding 46% (0.46 eV) stronger, and a height just over 7% lower, than those on graphite, against marks of 25% and 7%. It met our marks on 6 bond lengths in graphene's holes (1.2% off on average; 4 are EXAFS fits of N-doped carbon powders) and on adatoms' sites and magnetism (5 of 6 right, but not Co's site).", "known_errors": "The search can miss a lower path or minimum. A second one, with other random starts and twice the effort, moved 5 of 58 random cases' barriers by over 0.1 eV: one down by 0.4 eV (53%), and four up by 8 to 14%. Another learned potential led DFT to a barrier over 0.1 eV lower in 2 of 27 (by 4 to 5%), and to such a deeper minimum in 1 of 28 (by 7% of its binding). Cells about twice as large moved 10 barriers by 0.05 eV on average (1.5% of their mean, but 45% of the smallest), and their binding energies by up to 7%, though the cases that depend most on the k-mesh weren't among them. In 4 cases VASP, on the same structures, differed by up to 0.02 eV in the barrier (at most 8%) and up to 0.13 eV in the binding energy (29% of that one).", "definitions": "A minimum counts if the guest has pulled none of the sheet's atoms from its place and lies within 3.3 Å of the defect's axis, or else only where no other was found. A landing is the lowest such one that an atom dropped from that side relaxed into, which can lie within the sheet, or at which the proposed paths stopped at over 2.1 Å from the middle on that side, if the way from there has the same top. A barrier is the path's top over that landing, so it leaves out the energy to get away again afterwards. The binding energy is the free atom's and the empty sheet's, less that of the deepest minimum that counts, which needn't lie on the path. A height is over the sheet's middle plane, as that lies about the atom. The solid metal is bcc V.", "empty_sheet": {"cell": "Ta16S30", "unstrained_lattice_constant_A": 3.325, "faces_are_alike": true, "widest_straight_channel_radius_to_the_nuclei_A": 1.89, "cell_moment_muB": {"rev-vdW-DF2": 0.0, "r²SCAN+rVV10": 0.42, "RPBE": 0.0}, "work_function_of_the_upper_face_eV": 5.96, "about": "This is the lowest form that was found from starts near the plain cut. One whose atoms have hopped to other sites could be lower.", "largest_move_as_the_opening_relaxed_A": 0.08}, "free_atom_moment_muB": {"rev-vdW-DF2": 5.0, "r²SCAN+rVV10": 5.0, "RPBE": 5.0}, "outcome": "In rev-vdW-DF2 the cell's moment is 2 μB at the upper landing and 0 at the top, so the barrier assumes that the spin changes freely on the way.", "energies": {"barrier_from_above_eV": {"rev-vdW-DF2": 2.01, "r²SCAN+rVV10": 2.48, "RPBE": 2.31}, "binding_energy_eV": {"rev-vdW-DF2": 5.06, "r²SCAN+rVV10": 4.74, "RPBE": 4.34}, "top_over_the_free_atom_eV": {"rev-vdW-DF2": -3.05, "r²SCAN+rVV10": -2.26, "RPBE": -2.03}, "deepest_minimum_over_the_solid_metal_eV": {"rev-vdW-DF2": 0.5}, "top_over_the_solid_metal_eV": {"rev-vdW-DF2": 2.52}, "deepest_minimum_over_an_adatom_on_the_perfect_sheet_eV": {"rev-vdW-DF2": 0.41, "r²SCAN+rVV10": -0.21, "RPBE": 0.29}, "top_over_an_adatom_on_the_perfect_sheet_eV": {"rev-vdW-DF2": 2.42, "r²SCAN+rVV10": 2.28, "RPBE": 2.6}}, "agreement": {"barrier_from_above": "The 3 functionals span 0.47 eV (23% of rev-vdW-DF2's value), and agree on the sign.", "binding_energy": "The 3 functionals span 0.72 eV (14% of rev-vdW-DF2's value), and agree on the sign.", "top_over_the_free_atom": "The 3 functionals span 1.02 eV (33% of rev-vdW-DF2's value), and agree on the sign."}, "rates": {"about": "log₁₀ of the passages a second of an atom at the upper landing, by Arrhenius's law with an assumed, and not calculated, attempt frequency of 10¹³ per second. It leaves out getting away on the far side, and the atom's leaving by easier ways.", "at_100_C": {"rev-vdW-DF2": -14.1, "r²SCAN+rVV10": -20.5, "RPBE": -18.2, "spread_in_decades": 6.3}, "at_400_C": {"rev-vdW-DF2": -2.0, "r²SCAN+rVV10": -5.6, "RPBE": -4.3, "spread_in_decades": 3.5}}, "landing_from_above": {"height_A": 1.95, "nearest_neighbours_A": {"S": [2.3, 2.3], "Ta": [2.59, 2.6, 3.21]}, "guest_hirshfeld_moment_muB": 1.19, "guest_bader_charge_e": 0.71, "largest_move_of_a_sheet_atom_A": 0.19, "cell_moment_muB": {"rev-vdW-DF2": 1.74, "r²SCAN+rVV10": 2.84, "RPBE": 2.27}, "work_function_of_the_upper_face_eV": 5.53}, "top_of_the_path": {"height_A": 0.39, "nearest_neighbours_A": {"Ta": [2.38, 2.42, 2.73, 3.05], "S": [2.45, 2.46, 2.68]}, "guest_hirshfeld_moment_muB": 0.0, "guest_bader_charge_e": 0.56, "largest_move_of_a_sheet_atom_A": 0.71, "cell_moment_muB": {"rev-vdW-DF2": 0.0, "r²SCAN+rVV10": 0.57, "RPBE": 0.35}, "work_function_of_the_upper_face_eV": 5.83, "energy_of_bending_the_sheet_alone_eV": 1.97}, "path": {"about": "From above to below, in rev-vdW-DF2, without the finer mesh. Energies count from the landing from above, and the images' include the smearing's entropy.", "steps": [{"minimum_eV": 0.0, "height_A": 1.95, "nearest_neighbours_A": {"S": [2.3, 2.3], "Ta": [2.59, 2.6, 3.21]}}, {"hop": "climbed", "top_eV": 2.02, "images_height_A": [1.95, 1.69, 1.23, 0.64, 0.39, -0.0], "images_eV": [0.0, 0.19, 0.85, 1.62, 2.04, 1.91], "images_cell_moment_muB": [1.7, 1.6, 2.2, 0.0, 0.0, 2.0]}, {"minimum_eV": 1.89, "height_A": -0.0, "nearest_neighbours_A": {"Ta": [2.45, 2.46, 2.62, 3.19], "S": [2.49, 2.49, 2.5, 2.5]}}, {"hop": "climbed", "top_eV": 2.02, "images_height_A": [-0.0, -0.39, -0.68, -1.26, -1.73, -1.95], "images_eV": [1.91, 2.03, 1.62, 0.79, 0.19, 0.0], "images_cell_moment_muB": [2.0, 0.0, 0.0, 2.7, 1.4, 1.7]}, {"minimum_eV": 0.0, "height_A": -1.95, "nearest_neighbours_A": {"S": [2.3, 2.3], "Ta": [2.59, 2.6, 3.21]}}], "crosses_this_far_from_the_axis_A": 1.5, "higher_paths_tops_eV": [2.21]}, "structures": {"about": "Cartesian positions in Å, from rev-vdW-DF2, of the guest and of 24 of the sheet's atoms about its way.", "cell": [[13.302, 0.0, 0.0], [-6.651, 11.52, 0.0], [0.0, 0.0, 17.0]], "empty": ["Ta -1.70 0.98 0.00", "Ta -3.27 3.82 0.00", "S -1.63 2.81 1.59", "S -1.63 2.81 -1.59", "Ta 1.66 -4.81 0.00", "Ta 0.00 -1.87 0.00", "S 1.60 -2.83 1.56", "S 1.60 -2.83 -1.56", "Ta 1.62 0.94 0.00", "S 3.25 0.03 1.56", "S 3.25 0.03 -1.56", "Ta -0.02 3.83 0.00", "S 1.65 2.81 1.55", "S 1.65 2.81 -1.55", "Ta 3.28 -1.90 0.00", "S -4.97 -2.89 1.58", "S -4.97 -2.89 -1.58", "Ta -4.94 0.92 0.00", "S -3.25 0.01 1.59", "S -3.25 0.01 -1.59", "Ta -1.70 -4.82 0.00", "Ta -3.33 -1.90 0.00", "S -1.61 -2.83 1.55", "S -1.61 -2.83 -1.55"], "landing_from_above": ["V -1.10 -0.62 1.94", "Ta -1.55 0.91 -0.09", "Ta -3.29 3.82 0.00", "S -1.60 2.77 1.55", "S -1.64 2.86 -1.59", "Ta 1.68 -4.77 0.00", "Ta 0.02 -1.79 -0.08", "S 1.60 -2.77 1.55", "S 1.65 -2.86 -1.59", "Ta 1.56 0.90 -0.03", "S 3.24 0.02 1.54", "S 3.26 0.03 -1.56", "Ta 0.02 3.80 -0.01", "S 1.63 2.79 1.55", "S 1.65 2.80 -1.57", "Ta 3.29 -1.89 -0.01", "S -4.98 -2.88 1.58", "S -4.98 -2.88 -1.54", "Ta -5.03 0.96 -0.01", "S -3.28 0.04 1.61", "S -3.27 0.00 -1.54", "Ta -1.69 -4.82 -0.01", "Ta -3.32 -1.93 0.02", "S -1.60 -2.84 1.62", "S -1.63 -2.83 -1.55"], "top_of_the_path": ["V -1.15 -0.63 0.37", "Ta -1.95 1.58 0.00", "Ta -3.42 3.96 0.00", "S -1.65 3.10 1.73", "S -1.64 3.11 -1.72", "Ta 1.69 -4.93 -0.05", "Ta 0.30 -2.48 -0.23", "S 1.75 -2.94 1.57", "S 1.91 -2.98 -1.82", "Ta 1.48 0.88 0.01", "S 3.17 -0.02 1.53", "S 3.17 0.01 -1.54", "Ta 0.04 3.96 0.01", "S 1.58 2.77 1.55", "S 1.58 2.78 -1.53", "Ta 3.41 -1.93 -0.04", "S -5.04 -2.91 1.63", "S -5.03 -2.90 -1.56", "Ta -4.96 0.96 0.05", "S -3.17 -0.03 1.61", "S -3.04 -0.07 -1.44", "Ta -1.66 -4.83 0.01", "Ta -3.46 -2.04 0.05", "S -1.57 -2.75 1.53", "S -1.67 -2.82 -1.59"]}, "run_times": ["relaxation with rev-vdW-DF2 in our DFT code (3 atoms): 9 s on 8 vCPUs (AMD EPYC).", "starting structures, relaxed by the learned potential PET-MAD-S 1.6 (46 atoms): 27 s on 4 vCPUs (AMD EPYC).", "rev-vdW-DF2 relaxations in our DFT code, with searches for lower electronic states, 24 runs (46 to 47 atoms): 79 to 415 s each on 16 vCPUs (AMD EPYC, Intel Xeon).", "a search for resting places and paths, by the learned potential PET-MAD-S 1.6 (47 atoms): 728 s on 8 vCPUs (Intel Xeon).", "rev-vdW-DF2 climbing elastic band in our DFT code, with a search for lower electronic states at its top, 6 runs (47 atoms): 351 to 1,673 s each on 16 vCPUs (AMD EPYC).", "single points in our DFT code, with searches for lower electronic states, by rev-vdW-DF2, r²SCAN+rVV10, RPBE, 5 runs (1 to 47 atoms): 94 to 1,659 s each on 16 vCPUs (AMD EPYC, Intel Xeon, Intel Xeon 6975P-C).", "single points in our DFT code, with searches for lower electronic states, by rev-vdW-DF2 (46 atoms): 144 s on 16 vCPUs (Intel Xeon).", "rev-vdW-DF2 relaxation of the solid metal in our DFT code (1 atoms): 18 s on 8 vCPUs (AMD EPYC)."]}